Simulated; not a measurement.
{"formula": "ScIr2O6", "space_group": "P-31m", "property": "altermagnetism and spin splitting", "method": {"name": "r²SCAN", "program": "dft", "known_error": "Its classing of a given order agreed with a second analysis for all 137 antiferromagnets in our tests, so it is as sure as the calculated order and structure."}, "notes": ["These values belong to the calculated collinear order, which may well not be the real one, and another order would have others.", "The values leave out spin–orbit coupling.", "The remaining notes are on the crystal's structure and ground state.", "Without a U, r²SCAN can turn an insulating oxide or halide with moments into a metal.", "The magnetic orders were compared without spin–orbit coupling, which is strong on Ir, and can change which is lowest.", "r²SCAN can give a metal moments that are too large, or that the real one lacks, and can choose the wrong order."], "caution": "The crystal's structure or ground state is in some doubt; see the notes after the results.", "structure": {"cell": {"a": 5.08, "c": 4.562}, "sites": [["Sc", "1a", 0, 0, 0], ["Ir", "2d", "1/3", "2/3", 0.5], ["O", "6k", 0.3447, 0, 0.2642]], "relaxed_in": "r²SCAN", "starting_structure": "a calculated one from the Alexandria database"}, "values": {"is_altermagnet": false, "largest_spin_moment_within_a_sphere_μB": 0.62}, "ground_state": {"method": "r²SCAN", "program": "dft", "energy_above_hull_meV_per_atom": 110, "magnetic_order": "antiferromagnetic"}, "notes_on_the_results": {"notes": ["In the calculated order, spins are parallel out to 2.93 Å, and opposed in all of the Ir–Ir pairs at 4.56 Å and in none at 5.08 Å. The real crystal's pattern can be another.", "It isn't an altermagnet, since a translation takes one spin's atoms to the other's, which makes the two spins' bands the same at every k-point. None of the orders that were searched is one.", "The remaining notes are on the crystal's structure and ground state.", "The Ir ions lie on a symmetry axis and, by a rough count from the net moment, may have their d level partly filled. Uniform strains that split it led to no clearly lower state, but no run started from a Jahn–Teller distortion that alternates from ion to ion. So r²SCAN could have missed a gap that needs such a distortion, or an order of the orbitals or charges."]}}